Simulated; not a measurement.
{"step": "Ru(C2H5)Cp(CO)2* + O* → Ru(C2H5)Cp(CO)* + CO2*", "abbreviations": {"Cp": "cyclopentadienyl, C5H5"}, "face": "Ru(10-15)", "about": "Part of a network of reactions for the thermal atomic layer deposition of Ru on itself. The slab was cut from the crystal at rev-vdW-DF2's lattice (a = 2.711, c = 4.276 Å), and is 7.2 Å thick, with its lowest 50% of atoms held. It has narrow (0001) terraces, between steps of both close-packed sorts. In rev-vdW-DF2's tests of this slab with Cl, CO and an adatom, a finer k-mesh than the energies' moved an energy of adsorption by up to 0.01 eV (0.6%), a wider cell (where the site was the same) by 0.01 eV (0.6%), and more held layers by 0.13 eV (7.0%), where the percentages are of those energies' mean size.", "method": "Plane-wave PAW DFT in our DFT code. rev-vdW-DF2 made the structures and vibrations, from starts that learned potentials proposed, and r²SCAN+rVV10, optB88-vdW and RPBE are single points on those structures. optB88-vdW is close kin to rev-vdW-DF2, so their agreement shows little, and RPBE has no dispersion, so it binds large fragments too weakly. A star marks what is adsorbed. Each fragment is alone in its cell on a clean face, where a film that grows is crowded and rough. Energies are electronic, with no zero-point energy unless they say so. The slab is Ru100, with its lowest 50 atoms held, in a cell of 1.69 nm² by 25 Å, with a dipole correction. Its k-mesh is 2×2 shifted for structures and 2×2 shifted for energies, which are extrapolated from a Gaussian smearing of 0.2 eV. Each energy had a search for lower electronic states. rev-vdW-DF2's also tested for a magnet, and the other methods have spin only where it found one. Wavenumbers are with the slab held still, so by the reduced mass the stretch of a bond to one of its atoms is too low, by up to about half where that atom is much the lighter. Reactants and products are each at their lowest found, and apart, from runs that aren't among those timed here. For a metal complex that any cycle doses, a whole silane, H2, O2, O3 and N2O, that is only among the forms in which it lands from the gas. Atoms count as bonded within 1.22 times the sum of their covalent radii plus 0.1 Å, and hollows of different stacking aren't told apart.", "search": "The learned potential PET-MAD began 18 scans and 40 guesses with the bonds half made, and refined the lowest, which it also tried at 24 other places. Another learned potential climbed from 32 copies of the lowest tops. DFT tried 1 of the lowest paths, and a lower one may exist. Moves between sites and conformers are taken to be faster than the step. One calculator jumped between all these structures, which is the likely cause of any warning on its trajectory's energy.", "known_errors": ["Against 15 barriers of small molecules on Ru, Rh, Ir and NiAl, derived from measurements (three are those of functionals that match molecular beams, one of them RPBE), the mean absolute error was 0.41 eV (46% of the mean size) in rev-vdW-DF2, 0.50 (55%) in r²SCAN+rVV10, 0.35 (39%) in optB88-vdW and 0.16 (18%) in RPBE. On average rev-vdW-DF2 put the 7 from the gas 0.56 eV (77%) too low, the 5 splittings on the surface 0.29 eV (31%) too low and the 3 recombinations 0.28 eV (22%) too high. In rev-vdW-DF2, 29 differences between them of over 0.2 eV (0.87 on average) were 58% off, and 86% had the right sign. So rev-vdW-DF2 missed our pass mark (0.2 eV and 25%, with differences under 50% off and 85% right in sign). RPBE met it. Trends between faces are barely tested. No measured case had a halogen, a precursor or a large ligand, or was on Mo or a silicide.", "In all 26 whole reactions that were checked against tabulated enthalpies (of metal halides, carbonyls and RuO₄), all four methods put the way from the gaseous precursor to the film too far uphill, by a mean 1.6 to 1.9 eV a molecule (47% to 57% of the mean size). Their spread doesn't show this error, and how it's shared among the steps is unknown.", "A random 162 steps were searched again on PET-MAD alone, about three times as hard and from another seed. In rev-vdW-DF2 its top was over 0.1 eV lower (about 14% of a typical barrier) in 24, and that much higher in 11. Only 10 of the lower ones were converged saddles that lead to the products, and those were at most 0.5 eV lower.", "As a test of the program alone, VASP made r²SCAN+rVV10 single points on the same structures for 1099 steps of smaller fragments without spin. Its barriers differed from our DFT code's by a mean 0.004 eV (0.6% of their mean size), and by at most 0.03."], "outcome": "The top is a saddle that was converged on DFT's forces, with a negative curvature along its mode. DFT relaxations from its two sides gave the structures before and after it. Those could stop at 0.05 eV/Å, so either may be a shelf and no true minimum.", "in_rev-vdW-DF2": {"apart": {"Ru(C2H5)Cp(CO)2*": "Ru to 4 Ru; C to 1 Ru (×4); O to 1 Ru (×2); C to 3 Ru", "O*": "O to 2 Ru", "Ru(C2H5)Cp(CO)*": "Ru to 5 Ru; C to 1 Ru (×7); H to 1 Ru", "CO2*": "O to 1 Ru; C to 1 Ru; O to 2 Ru"}, "along_the_path": {"before": {"eV_against_the_top_on_the_structures_mesh": -0.91, "parting_Ru1–C21_Å": 2.07, "forming_C21–O23_Å": 3.09, "bonded": "Ru to 3 Ru; C to 1 Ru (×2); C to 2 Ru; O to 1 Ru (×2); O to 4 Ru"}, "top": {"eV_against_the_top_on_the_structures_mesh": 0.0, "parting_Ru1–C21_Å": 2.88, "forming_C21–O23_Å": 1.81, "bonded": "Ru to 3 Ru; C to 1 Ru (×3); O to 1 Ru (×2); O to 3 Ru"}, "after": {"eV_against_the_top_on_the_structures_mesh": -0.71, "parting_Ru1–C21_Å": 3.27, "forming_C21–O23_Å": 1.3, "bonded": "Ru to 3 Ru; C to 1 Ru (×2); O to 1 Ru (×3); C to 2 Ru"}}, "at_the_top": {"bonds_to_the_slab_Å": {"Ru1–Ru(s)": [2.61, 2.92, 2.93], "C9–Ru(s)": [2.34], "C19–Ru(s)": [2.02], "O20–Ru(s)": [2.29], "C21–Ru(s)": [1.97], "O22–Ru(s)": [2.17], "O23–Ru(s)": [2.12, 2.16, 2.2]}, "own_bonds_Å": {"Ru1–C2": 2.18, "C2–C5": 1.51, "Ru1–C9": 2.33, "C9–C11": 1.45, "C11–C13": 1.43, "Ru1–C15": 2.3, "C13–C15": 1.44, "Ru1–C17": 2.38, "C9–C17": 1.45, "C15–C17": 1.41, "Ru1–C19": 1.94, "C19–O20": 1.23, "C21–O22": 1.23}, "bader_charge_e": -1.4, "bader_charges_e": {"Ru1": 0.62, "C2": -0.12, "C5": 0.0, "C9": -0.2, "C11": -0.08, "C13": -0.09, "C15": -0.07, "C17": -0.08, "C19": 0.59, "O20": -1.11, "C21": 0.8, "O22": -1.15, "O23": -0.85}, "work_function_eV": {"clean": 4.87, "with_it": 4.33}, "d_band_centre_of_the_bonded_atoms_when_clean_eV": -1.43, "largest_move_of_a_slab_atom_Å": 0.22, "wavenumbers_cm-1": "410i 33 63 71 87 89 107 123 130 160 178 205 222 251 257 264 280 296 308 333 357 365 395 429 444 458 532 546 558 573 678 721 801 809 816 823 883 908 923 930 937 979 1013 1024 1047 1085 1148 1214 1221 1291 1311 1338 1386 1396 1402 1407 1416 1510 1537 2707 2830 2896 2932 2950 3017 3128 3135 3144 3154", "structure_Å": "Ru1 0.00 0.00 1.98; C2 0.70 1.83 2.93; H3 0.02 1.99 3.77; H4 1.69 1.56 3.32; C5 0.82 3.10 2.12; H6 1.54 2.99 1.28; H7 -0.14 3.45 1.69; H8 1.20 3.94 2.74; C9 -0.06 -2.32 2.22; H10 -0.19 -3.29 1.68; C11 -1.12 -1.63 2.93; H12 -2.18 -1.77 2.75; C13 -0.53 -0.80 3.95; H14 -1.07 -0.20 4.67; C15 0.89 -0.97 3.86; H16 1.63 -0.45 4.47; C17 1.19 -1.88 2.82; H18 2.18 -2.18 2.50; C19 -1.50 1.19 1.65; O20 -2.26 2.06 2.06; C21 2.55 0.46 0.71; O22 3.18 1.16 1.48; O23 3.66 -0.93 0.35; Ru(s) 1.19 0.23 -0.69; Ru(s) -1.44 0.34 -0.18; Ru(s) -0.05 -2.05 -0.10; Ru(s) -2.60 2.74 -0.10; Ru(s) 4.55 2.05 0.05; Ru(s) 3.79 0.03 -1.58; Ru(s) 2.54 -2.25 -0.86; Ru(s) 5.79 -0.47 0.02"}}, "notes": ["Whatever has over nine atoms other than H is in a wider cell than the rest. Each energy is taken against its own cell's clean slab."], "doubts": ["Some of these results are doubtful; see the notes after them."], "notes_on_the_results": {"doubts": ["Ru(C2H5)Cp(CO)* has a ring that lies on the slab, and holds its Ru by only one carbon, so it's well on the way to splitting."]}, "run_times": ["a search for a fragment's poses with the learned potential PET-MAD (122 atoms): 2,779 s on 16 vCPUs (AMD EPYC).", "a search for a step's saddles with the learned potential PET-MAD (123 atoms): 3,158 s on 16 vCPUs (Intel Xeon).", "rev-vdW-DF2 search for a saddle and its ends in our DFT code, with the learned potential PET-MAD choosing the steps (123 atoms): 5,698 s on 16 vCPUs (AMD EPYC).", "rev-vdW-DF2 relaxation of a slab in our DFT code (100 atoms): 60 s on 16 vCPUs (AMD EPYC).", "rev-vdW-DF2 single point on a slab in our DFT code, with a search for lower electronic states, 3 runs (100 to 123 atoms): 44 to 747 s each on 16 vCPUs (AMD EPYC).", "r²SCAN+rVV10 single point on a slab in our DFT code, with a search for lower electronic states, 2 runs (100 to 123 atoms): 226 to 304 s each on 16 vCPUs (AMD EPYC).", "optB88-vdW single point on a slab in our DFT code, with a search for lower electronic states, 2 runs (100 to 123 atoms): 54 to 123 s each on 16 vCPUs (AMD EPYC).", "RPBE single point on a slab in our DFT code, with a search for lower electronic states, 2 runs (100 to 123 atoms): 59 s each on 16 vCPUs (AMD EPYC, Intel Xeon).", "searches for saddles and their ends with a learned potential, and not DFT (123 atoms): 53 s on one shared H100.", "rev-vdW-DF2 force constants of an adsorbate by finite differences in our DFT code, 4 runs (123 atoms): 1,235 to 3,829 s each on 16 vCPUs (AMD EPYC, Intel Xeon)."]}